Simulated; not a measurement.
{"material": "amorphous Ca₀.₆Er₀.₄O₁.₀₃N₀.₁₁ on 4H-SiC", "family": "amorphous insulators on GaN and silicon carbide", "design": {"channel": "4H-SiC", "host": "Ca", "guest": "Er", "share": 0.4, "nitrogen": 0.1}, "what": "one cell of amorphous Ca₀.₆Er₀.₄O₁.₀₃N₀.₁₁", "formula": "Ca30Er20N6O51", "method": "Quenched from the melt with the learned potential PET-MAD, which also gave the vibrations, and relaxed with its cell in r²SCAN (our DFT code). The gap with vibrations is from one snapshot, so its difference from the gap at rest is noisy. A gap is at Γ. It passes over one filled level for every 20 anions, and up to as many empty ones that are spread over fewer than ten atoms. The optical permittivity is from r²SCAN in VASP.", "check_against_measurements": {"summary": "Barriers for holes were compared with 18 photoemission values from three groups, mostly of simple oxides on GaN. A change of insulator within one group's values was 0.63 eV off, against 1.03 eV for predicting no change, but among the metal oxides alone it was hardly better than predicting no change. Barriers for electrons failed the same check (1.6 eV off, no better than no change), and oxynitrides, the interface's own dipole and the other properties are unchecked.", "properties": {"barrier for holes": {"bar": "missed, with an error in a change of 0.63 eV, where 0.5 was allowed and predicting no change gives 1.03", "least_change_taken_as_resolved": "0.65 eV"}}, "failed": {"barrier for electrons": "an error in a change of 1.63 eV, against a bar of 0.50 and 1.60 for predicting no change"}}, "known_limit": "Against 12 measured cases on GaN and SiC, ten of this method's conduction edges were within about 0.8 eV, as often high as low. MgO's was about 3 eV too low, and that of an oxide of Al and Ti 1.5 eV too high. So a change in the barrier for electrons between insulators was no better than predicting none. Where our DFT code holds a lanthanide's 4f shell in the core, it uses pslibrary's PAW files with an added f projector. That projector was set by agreement with VASP, so a repeat in VASP isn't wholly independent.", "caveats": ["The learned potential treated Er as Y. DFT has Er with its 4f shell in the core, so the edges leave out any 4f levels.", "By our own rule, a cell is partly crystallised if its cations' strongest Bragg peak is over half a perfect crystal's. Glassy ones have 0.15 to 0.4 of it, and some lie between.", "The hybrid's gaps of these glasses can miss those of real films by about 2 eV either way. Silica's is 9.9 eV against a measured 8.9 (Afanas'ev and Stesmans, 2000), and MgO's barriers on GaN are 2.3 eV for holes and 0.1 for electrons, against a measured 1.2 and 2.8 (Supardan and colleagues, 2019)."], "quench_ps": 14.1, "partly_crystallised": false, "density_g_cm3": 5.413, "optical_permittivity_zz": 3.766, "gap_ev": {"r2scan": 2.515, "hse06": 3.257, "dielectric_dependent_pbe0": 4.086, "dielectric_dependent_pbe0_with_vibrations": 4.058}, "cations": {"Ca": {"anions_around": 5.3, "median_bond_angstrom": 2.357}, "Er": {"anions_around": 5.35, "median_bond_angstrom": 2.238}}, "largest_force_left_ev_angstrom": 0.055, "structure_from_learned_potential": {"lattice_angstrom": [[12.013, 0.0, 0.0], [0.0, 12.013, 0.0], [0.0, 0.0, 12.013]], "sites_fractional": [["Er", 0.8234, 0.9525, 0.6727], ["Ca", 0.5755, 0.7996, 0.8318], ["Ca", 0.785, 0.8255, 0.151], ["O", 0.9532, 0.3558, 0.7786], ["Ca", 0.4225, 0.6537, 0.38], ["O", 0.8253, 0.3144, 0.5859], ["Ca", 0.4145, 0.3432, 0.7872], ["Er", 0.1746, 0.5338, 0.5622], ["O", 0.6416, 0.0257, 0.4269], ["O", 0.8056, 0.8111, 0.5577], ["O", 0.1184, 0.0008, 0.2632], ["Ca", 0.0956, 0.6624, 0.9839], ["Er", 0.2066, 0.1357, 0.1875], ["O", 0.2103, 0.867, 0.5975], ["O", 0.118, 0.1911, 0.7639], ["O", 0.7147, 0.1926, 0.1059], ["Er", 0.5609, 0.6679, 0.0634], ["N", 0.2159, 0.5565, 0.1085], ["Ca", 0.9115, 0.1861, 0.1212], ["Ca", 0.9814, 0.0592, 0.385], ["Ca", 0.0053, 0.0539, 0.8697], ["Ca", 0.2893, 0.8683, 0.9128], ["O", 0.1901, 0.3062, 0.2628], ["O", 0.9574, 0.5932, 0.8561], ["Er", 0.5161, 0.1782, 0.0825], ["O", 0.5778, 0.7577, 0.4464], ["Er", 0.3567, 0.6209, 0.7924], ["Ca", 0.6942, 0.4143, 0.4843], ["Ca", 0.4819, 0.3697, 0.3224], ["O", 0.5026, 0.3516, 0.135], ["O", 0.9011, 0.0083, 0.024], ["Er", 0.0937, 0.7905, 0.7098], ["O", 0.3397, 0.1182, 0.0674], ["N", 0.1405, 0.1242, 0.5006], ["O", 0.7701, 0.4666, 0.3063], ["O", 0.6831, 0.8377, 0.9896], ["Ca", 0.7099, 0.3879, 0.1282], ["O", 0.1762, 0.8166, 0.0616], ["Ca", 0.7594, 0.1633, 0.4994], ["Ca", 0.4984, 0.9113, 0.3465], ["O", 0.8735, 0.2025, 0.3234], ["O", 0.8299, 0.119, 0.8001], ["O", 0.7869, 0.5662, 0.5438], ["N", 0.293, 0.4775, 0.6979], ["Ca", 0.921, 0.5037, 0.6628], ["Ca", 0.2349, 0.0578, 0.6676], ["Er", 0.5089, 0.1458, 0.4994], ["O", 0.6209, 0.253, 0.3869], ["O", 0.3678, 0.1668, 0.7749], ["O", 0.0084, 0.5503, 0.3362], ["Ca", 0.6209, 0.5173, 0.8143], ["Er", 0.3746, 0.4657, 0.0545], ["O", 0.4547, 0.5971, 0.1938], ["O", 0.5772, 0.3928, 0.6831], ["O", 0.1807, 0.9961, 0.8477], ["O", 0.6233, 0.1556, 0.6419], ["O", 0.7128, 0.5854, 0.1207], ["N", 0.4709, 0.5563, 0.9278], ["O", 0.4008, 0.9968, 0.4969], ["Er", 0.7419, 0.0215, 0.9321], ["Ca", 0.9197, 0.6734, 0.459], ["Er", 0.6602, 0.6214, 0.3043], ["O", 0.5673, 0.0674, 0.9506], ["Ca", 0.7378, 0.8686, 0.3972], ["Ca", 0.4001, 0.8354, 0.6034], ["Ca", 0.1471, 0.3749, 0.7812], ["O", 0.423, 0.7913, 0.0278], ["O", 0.6784, 0.938, 0.775], ["O", 0.3325, 0.8085, 0.3198], ["Er", 0.8984, 0.5766, 0.1901], ["O", 0.2054, 0.7169, 0.8293], ["O", 0.0412, 0.6505, 0.6062], ["Ca", 0.8467, 0.7433, 0.8897], ["Er", 1.0, 0.2208, 0.627], ["Ca", 0.2272, 0.9465, 0.4233], ["Er", 0.7327, 0.2714, 0.7406], ["O", 0.6033, 0.7951, 0.2125], ["O", 0.1003, 0.1767, 0.0507], ["O", 0.5511, 0.5158, 0.4198], ["Er", 0.7061, 0.1132, 0.2721], ["N", 0.0782, 0.3794, 0.5461], ["O", 0.9023, 0.0704, 0.5597], ["O", 0.5354, 0.0571, 0.2137], ["O", 0.8308, 0.9721, 0.2691], ["O", 0.7217, 0.3818, 0.8919], ["Ca", 0.5342, 0.9234, 0.0824], ["Ca", 0.178, 0.5032, 0.2871], ["Ca", 0.1213, 0.3702, 0.079], ["Er", 0.8885, 0.44, 0.9211], ["O", 0.4224, 0.8894, 0.7737], ["O", 0.9477, 0.8795, 0.7833], ["O", 0.8159, 0.7127, 0.3078], ["O", 0.7094, 0.6756, 0.7786], ["N", 0.9305, 0.4042, 0.0973], ["O", 0.4853, 0.6656, 0.6672], ["Ca", 0.9306, 0.3774, 0.3756], ["Ca", 0.5173, 0.051, 0.7699], ["O", 0.9351, 0.7284, 0.0788], ["O", 0.3958, 0.2901, 0.4745], ["Ca", 0.4408, 0.4643, 0.5663], ["Er", 0.2453, 0.157, 0.9114], ["Ca", 0.0268, 0.9011, 0.1262], ["Er", 0.2127, 0.279, 0.4523], ["Er", 0.6702, 0.6896, 0.5978], ["Er", 0.3011, 0.7312, 0.1532], ["O", 0.2963, 0.5261, 0.4297], ["O", 0.2684, 0.3475, 0.9379]]}, "structure_after_r2scan": {"lattice_angstrom": [[11.922, -0.07, -0.01], [-0.07, 11.816, -0.434], [-0.01, -0.434, 11.88]], "sites_fractional": [["Er", 0.8281, 0.9571, 0.6791], ["Ca", 0.5767, 0.7991, 0.8354], ["Ca", 0.7862, 0.8128, 0.1569], ["O", 0.936, 0.351, 0.7806], ["Ca", 0.4226, 0.6546, 0.3713], ["O", 0.8291, 0.319, 0.5817], ["Ca", 0.4141, 0.3507, 0.785], ["Er", 0.1737, 0.5482, 0.58], ["O", 0.6319, 0.03, 0.4242], ["O", 0.7982, 0.8151, 0.5584], ["O", 0.1164, 0.0072, 0.2583], ["Ca", 0.1015, 0.6623, 0.9806], ["Er", 0.206, 0.1322, 0.1763], ["O", 0.2118, 0.8683, 0.5838], ["O", 0.1222, 0.2018, 0.7643], ["O", 0.7098, 0.1726, 0.0983], ["Er", 0.5659, 0.6586, 0.0581], ["N", 0.22, 0.5591, 0.1113], ["Ca", 0.9104, 0.1918, 0.1231], ["Ca", 0.9778, 0.0624, 0.3804], ["Ca", 0.0062, 0.0624, 0.8762], ["Ca", 0.2979, 0.89, 0.9202], ["O", 0.1982, 0.3049, 0.2594], ["O", 0.9681, 0.5877, 0.8549], ["Er", 0.5043, 0.1616, 0.0777], ["O", 0.5589, 0.7686, 0.4666], ["Er", 0.3638, 0.6313, 0.8079], ["Ca", 0.6797, 0.41, 0.5036], ["Ca", 0.4843, 0.3543, 0.3218], ["O", 0.4998, 0.3401, 0.1293], ["O", 0.9041, 0.0055, 0.0272], ["Er", 0.1087, 0.8163, 0.7179], ["O", 0.3319, 0.0983, 0.0487], ["N", 0.1396, 0.1351, 0.4969], ["O", 0.7633, 0.4578, 0.2865], ["O", 0.6907, 0.833, 0.9942], ["Ca", 0.6996, 0.3772, 0.1037], ["O", 0.1856, 0.8244, 0.0625], ["Ca", 0.7629, 0.1583, 0.5], ["Ca", 0.4913, 0.9165, 0.3517], ["O", 0.8695, 0.204, 0.3213], ["O", 0.8291, 0.1162, 0.8172], ["O", 0.7869, 0.5665, 0.5365], ["N", 0.2907, 0.4872, 0.7096], ["Ca", 0.9183, 0.5114, 0.6664], ["Ca", 0.2438, 0.0634, 0.6517], ["Er", 0.5113, 0.1557, 0.5125], ["O", 0.621, 0.2505, 0.3938], ["O", 0.3767, 0.1659, 0.7729], ["O", 0.002, 0.549, 0.3372], ["Ca", 0.6213, 0.5126, 0.8042], ["Er", 0.3783, 0.4599, 0.0577], ["O", 0.4648, 0.5915, 0.1862], ["O", 0.5698, 0.3932, 0.664], ["O", 0.1771, 0.9893, 0.8245], ["O", 0.6367, 0.1528, 0.6482], ["O", 0.7182, 0.579, 0.1075], ["N", 0.4729, 0.5385, 0.9272], ["O", 0.3983, 0.0081, 0.5083], ["Er", 0.7421, 0.0203, 0.9443], ["Ca", 0.9198, 0.6816, 0.4666], ["Er", 0.6595, 0.6032, 0.2966], ["O", 0.5608, 0.0415, 0.9528], ["Ca", 0.7238, 0.8651, 0.3995], ["Ca", 0.4029, 0.8306, 0.5977], ["Ca", 0.1404, 0.3922, 0.7926], ["O", 0.4294, 0.7786, 0.0113], ["O", 0.6847, 0.9302, 0.7772], ["O", 0.3308, 0.8092, 0.3116], ["Er", 0.8973, 0.5684, 0.1912], ["O", 0.2108, 0.7281, 0.8293], ["O", 0.0392, 0.6648, 0.6165], ["Ca", 0.8544, 0.7481, 0.8843], ["Er", 0.0106, 0.2267, 0.6218], ["Ca", 0.2259, 0.949, 0.4157], ["Er", 0.7583, 0.2639, 0.7473], ["O", 0.6014, 0.7903, 0.2188], ["O", 0.1012, 0.1717, 0.0431], ["O", 0.5488, 0.5161, 0.4161], ["Er", 0.7001, 0.1138, 0.2724], ["N", 0.0786, 0.3911, 0.5526], ["O", 0.9053, 0.0738, 0.5668], ["O", 0.5228, 0.0613, 0.2157], ["O", 0.8201, 0.9702, 0.2765], ["O", 0.7161, 0.378, 0.8922], ["Ca", 0.5407, 0.9112, 0.09], ["Ca", 0.1754, 0.5111, 0.2937], ["Ca", 0.1227, 0.3684, 0.0792], ["Er", 0.8806, 0.4507, 0.9243], ["O", 0.4248, 0.8855, 0.7728], ["O", 0.9486, 0.8845, 0.7839], ["O", 0.8098, 0.7047, 0.3117], ["O", 0.7198, 0.6671, 0.7749], ["N", 0.932, 0.3987, 0.0862], ["O", 0.4939, 0.6589, 0.6816], ["Ca", 0.9126, 0.3864, 0.392], ["Ca", 0.5257, 0.046, 0.7677], ["O", 0.9409, 0.7195, 0.0842], ["O", 0.3921, 0.2915, 0.4739], ["Ca", 0.4336, 0.4797, 0.5674], ["Er", 0.2454, 0.1608, 0.898], ["Ca", 0.0266, 0.8991, 0.1226], ["Er", 0.2112, 0.2889, 0.4498], ["Er", 0.6704, 0.6921, 0.5992], ["Er", 0.3069, 0.7312, 0.1429], ["O", 0.2898, 0.543, 0.4421], ["O", 0.2679, 0.345, 0.9396]]}, "run_times": ["r²SCAN and HSE06 on the channel's crystal in our DFT code (8 atoms): 8 s on 16 vCPUs (Intel Xeon).", "melt, quench and vibrations of the glass with PET-MAD, 6 runs (107 atoms): 1,813 to 2,863 s each on 4 vCPUs (AMD EPYC).", "r²SCAN relaxation of the glass in our DFT code, 6 runs (107 atoms): 202 to 1,010 s each on 16 vCPUs (Intel Xeon).", "levels of the glass in our DFT code, once with HSE06 and twice with dielectric-dependent PBE0, 6 runs (107 atoms): 439 to 686 s each on 16 vCPUs (AMD EPYC, Intel Xeon).", "melt and quench of the insulator on the channel with PET-MAD, 10 runs (276 atoms): 507 to 1,521 s each on 16 vCPUs (AMD EPYC, Intel Xeon).", "r²SCAN relaxation of the stack in our DFT code, 10 runs (372 atoms): 309 to 930 s each on 16 vCPUs (AMD EPYC, Intel Xeon)."]}